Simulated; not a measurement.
{"series": "Ions by the loss of OMe2 from Ga(OMe2)X3, in the gas", "what_changes": "the ligand X", "about": "These values are gathered from the members' own records, and the series may have further members that aren't given here. A pair of members is compared in the methods that have both. The methods disagree on it if two put it in opposite orders, each by more than any stated margin, and it's otherwise too close to tell if one is within that margin. Signs are counted likewise. A percentage is null where the mean size is within the margin. Agreement between methods doesn't show that they're right.", "quantities": [{"quantity": "the threshold at 0 K of dissociative ionisation, in eV", "methods_and_checks": ["A threshold is the least energy that an electron has to bring for the parts at rest, with no barrier or resonance calculated, and a negative one means that the step gives out energy. Single points in PySCF, in a triple-zeta basis with diffuse functions (quadruple zeta for CCSD(T)), on ωB97X-D3(BJ) structures, with a shared spin–orbit shift and, unless the value is vertical, zero-point energy. A member may never have been made. Each ion has the lowest form that any start reached. Other isomers weren't searched for, and may lie lower. The check that follows covers only the members that are marked as within it. On 16 measured thresholds of dissociative ionisation (of halomethanes, three hydrides and three carbonyls), ωB97M-V is off by a mean of 0.25 eV (2.1%), which passes the limit of 3% that was set beforehand, as do its trends."], "members": [{"member": "e⁻ + GaH3(OMe2) → GaH3⁺ (as loosely held pieces) + Me2O + 2 e⁻ (X = H)", "note": "GaH3⁺ has 1 stretched or broken Ga–H bond (2.17 Å). Without the long bond, its pieces are GaH2 (Hirshfeld charge +0.82) and H (Hirshfeld charge +0.18). So this value isn't comparable with an intact ion's.", "ωB97M-V": 10.88, "PBE0-D3(BJ)": 10.7, "r²SCAN-D4": 10.83, "B2GP-PLYP-D3(BJ)": 10.81, "CCSD(T)": 10.98}, {"member": "e⁻ + GaMe3(OMe2) → GaMe3⁺ + Me2O + 2 e⁻ (X = Me)", "ωB97M-V": 9.11, "PBE0-D3(BJ)": 8.91, "r²SCAN-D4": 8.89, "B2GP-PLYP-D3(BJ)": 9.09, "CCSD(T)": 9.25}, {"member": "e⁻ + GaF3(OMe2) → GaF3⁺ + Me2O + 2 e⁻ (X = F)", "note": "ωB97M-V is 0.44 eV from CCSD(T) for this value, so the main value is unsure.", "ωB97M-V": 15.12, "PBE0-D3(BJ)": 14.88, "r²SCAN-D4": 14.79, "B2GP-PLYP-D3(BJ)": 15.41, "CCSD(T)": 15.55}, {"member": "e⁻ + GaBr3(OMe2) → GaBr3⁺ + Me2O + 2 e⁻ (X = Br)", "ωB97M-V": 11.36, "PBE0-D3(BJ)": 11.13, "r²SCAN-D4": 11.15, "B2GP-PLYP-D3(BJ)": 11.38, "CCSD(T)": 11.51}], "agreement": {"margin": 0.05, "all methods": {"on_each_member's_sign": {"agree": 4, "disagree": 0}, "on_each_pair's_order": {"agree": 6, "disagree": 0}}, "PBE0-D3(BJ) against ωB97M-V": {"on_each_member's_sign": {"agree": 4, "disagree": 0}, "on_each_pair's_order": {"agree": 6, "disagree": 0}, "mean_difference": -0.212, "mean_absolute_difference_as_percent_of_the_mean_size": 1.8, "mean_absolute_difference_in_changes_between_members_as_percent_of_their_mean_size": 1.1}, "r²SCAN-D4 against ωB97M-V": {"on_each_member's_sign": {"agree": 4, "disagree": 0}, "on_each_pair's_order": {"agree": 6, "disagree": 0}, "mean_difference": -0.202, "mean_absolute_difference_as_percent_of_the_mean_size": 1.7, "mean_absolute_difference_in_changes_between_members_as_percent_of_their_mean_size": 4.6}, "B2GP-PLYP-D3(BJ) against ωB97M-V": {"on_each_member's_sign": {"agree": 4, "disagree": 0}, "on_each_pair's_order": {"agree": 6, "disagree": 0}, "mean_difference": 0.055, "mean_absolute_difference_as_percent_of_the_mean_size": 0.9, "mean_absolute_difference_in_changes_between_members_as_percent_of_their_mean_size": 6.1}, "CCSD(T) against ωB97M-V": {"on_each_member's_sign": {"agree": 4, "disagree": 0}, "on_each_pair's_order": {"agree": 6, "disagree": 0}, "mean_difference": 0.205, "mean_absolute_difference_as_percent_of_the_mean_size": 1.8, "mean_absolute_difference_in_changes_between_members_as_percent_of_their_mean_size": 5.4}}}, {"quantity": "the threshold at 0 K of dissociative attachment, with the electron on what remains, in eV", "methods_and_checks": ["A threshold is the least energy that an electron has to bring for the parts at rest, with no barrier or resonance calculated, and a negative one means that the step gives out energy. Single points in PySCF, in a triple-zeta basis with diffuse functions (quadruple zeta for CCSD(T)), on ωB97X-D3(BJ) structures, with a shared spin–orbit shift and, unless the value is vertical, zero-point energy. A member may never have been made. Each ion has the lowest form that any start reached. Other isomers weren't searched for, and may lie lower. Thresholds of attachment aren't checked against measurements."], "members": [{"member": "e⁻ + GaH3(OMe2) → GaH3⁻ + Me2O (X = H)", "ωB97M-V": 0.38, "PBE0-D3(BJ)": 0.25, "r²SCAN-D4": 0.23, "B2GP-PLYP-D3(BJ)": 0.46, "CCSD(T)": 0.4}, {"member": "e⁻ + GaMe3(OMe2) → GaMe3⁻ + Me2O (X = Me)", "ωB97M-V": 0.73, "PBE0-D3(BJ)": 0.6, "r²SCAN-D4": 0.58, "B2GP-PLYP-D3(BJ)": 0.75, "CCSD(T)": 0.7}, {"member": "e⁻ + GaF3(OMe2) → GaF3⁻ + Me2O (X = F)", "ωB97M-V": -0.56, "PBE0-D3(BJ)": -0.65, "r²SCAN-D4": -0.63, "B2GP-PLYP-D3(BJ)": -0.46, "CCSD(T)": -0.41}, {"member": "e⁻ + GaBr3(OMe2) → GaBr3⁻ + Me2O (X = Br)", "ωB97M-V": -1.05, "PBE0-D3(BJ)": -1.14, "r²SCAN-D4": -1.18, "B2GP-PLYP-D3(BJ)": -0.94, "CCSD(T)": -0.94}], "agreement": {"margin": 0.05, "all methods": {"on_each_member's_sign": {"agree": 4, "disagree": 0}, "on_each_pair's_order": {"agree": 6, "disagree": 0}}, "PBE0-D3(BJ) against ωB97M-V": {"on_each_member's_sign": {"agree": 4, "disagree": 0}, "on_each_pair's_order": {"agree": 6, "disagree": 0}, "mean_difference": -0.11, "mean_absolute_difference_as_percent_of_the_mean_size": 16.2, "mean_absolute_difference_in_changes_between_members_as_percent_of_their_mean_size": 2.5}, "r²SCAN-D4 against ωB97M-V": {"on_each_member's_sign": {"agree": 4, "disagree": 0}, "on_each_pair's_order": {"agree": 6, "disagree": 0}, "mean_difference": -0.125, "mean_absolute_difference_as_percent_of_the_mean_size": 18.4, "mean_absolute_difference_in_changes_between_members_as_percent_of_their_mean_size": 4.1}, "B2GP-PLYP-D3(BJ) against ωB97M-V": {"on_each_member's_sign": {"agree": 4, "disagree": 0}, "on_each_pair's_order": {"agree": 6, "disagree": 0}, "mean_difference": 0.0775, "mean_absolute_difference_as_percent_of_the_mean_size": 11.4, "mean_absolute_difference_in_changes_between_members_as_percent_of_their_mean_size": 4.6}, "CCSD(T) against ωB97M-V": {"on_each_member's_sign": {"agree": 4, "disagree": 0}, "on_each_pair's_order": {"agree": 6, "disagree": 0}, "mean_difference": 0.0625, "mean_absolute_difference_as_percent_of_the_mean_size": 11.4, "mean_absolute_difference_in_changes_between_members_as_percent_of_their_mean_size": 10.0}}}]}